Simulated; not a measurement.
{"step": "H2O* → OH* + H*", "face": "CoSi₂(110)", "about": "Part of a network of reactions for the thermal atomic layer deposition of CoSi2 on itself. The slab was cut from the crystal at rev-vdW-DF2's lattice (a = 5.349 Å), and is 7.6 Å thick, with its lowest 60% of atoms held and Co and Si outermost. In rev-vdW-DF2 its surface energy is 16% above that of the lowest face that was tried, (111), at chemical potentials midway between those of the film's equilibria with its two neighbouring solids. In rev-vdW-DF2's tests of this slab with Cl, CO and an adatom, a finer k-mesh than the energies' moved an energy of adsorption by up to 0.03 eV (1.8%), a wider cell (where the site was the same) by 0.02 eV (1.3%), and more held layers by 0.03 eV (1.8%), where the percentages are of those energies' mean size.", "method": "Plane-wave PAW DFT in our DFT code. rev-vdW-DF2 made the structures and vibrations, from starts that learned potentials proposed, and r²SCAN+rVV10, optB88-vdW and RPBE are single points on those structures. optB88-vdW is close kin to rev-vdW-DF2, so their agreement shows little, and RPBE has no dispersion, so it binds large fragments too weakly. A star marks what is adsorbed. Each fragment is alone in its cell on a clean face, where a film that grows is crowded and rough. Energies are electronic, with no zero-point energy unless they say so. The slab is Co30Si60, with its lowest 54 atoms held, in a cell of 1.21 nm² by 22.5 Å, with a dipole correction. Its k-mesh is 2×2 shifted for structures and 3×3 shifted for energies, which are extrapolated from a Gaussian smearing of 0.2 eV. Each energy had a search for lower electronic states. rev-vdW-DF2's also tested for a magnet, and the other methods have spin only where it found one. Wavenumbers are with the slab held still, so by the reduced mass the stretch of a bond to one of its atoms is too low, by up to about half where that atom is much the lighter. Reactants and products are each at their lowest found, and apart, from runs that aren't among those timed here. Free molecules and solids were relaxed in rev-vdW-DF2 too, in cells and meshes of their own, and each method has one cutoff for them and the slab. Atoms count as bonded within 1.22 times the sum of their covalent radii plus 0.1 Å, and hollows of different stacking aren't told apart.", "search": "The learned potential PET-MAD began 18 scans and 40 guesses with the bonds half made, and refined the lowest, which it also tried at 24 other places. Another learned potential climbed from 32 copies of the lowest tops. DFT tried 3 of the lowest paths, and a lower one may exist. Moves between sites and conformers are taken to be faster than the step. One calculator jumped between all these structures, which is the likely cause of any warning on its trajectory's energy.", "known_errors": ["Against 15 barriers of small molecules on Ru, Rh, Ir and NiAl, derived from measurements (three are those of functionals that match molecular beams, one of them RPBE), the mean absolute error was 0.41 eV (46% of the mean size) in rev-vdW-DF2, 0.50 (55%) in r²SCAN+rVV10, 0.35 (39%) in optB88-vdW and 0.16 (18%) in RPBE. On average rev-vdW-DF2 put the 7 from the gas 0.56 eV (77%) too low, the 5 splittings on the surface 0.29 eV (31%) too low and the 3 recombinations 0.28 eV (22%) too high. In rev-vdW-DF2, 29 differences between them of over 0.2 eV (0.87 on average) were 58% off, and 86% had the right sign. So rev-vdW-DF2 missed our pass mark (0.2 eV and 25%, with differences under 50% off and 85% right in sign). RPBE met it. Trends between faces are barely tested. No measured case had a halogen, a precursor or a large ligand, or was on Mo or a silicide.", "A random 162 steps were searched again on PET-MAD alone, about three times as hard and from another seed. In rev-vdW-DF2 its top was over 0.1 eV lower (about 14% of a typical barrier) in 24, and that much higher in 11. Only 10 of the lower ones were converged saddles that lead to the products, and those were at most 0.5 eV lower.", "As a test of the program alone, VASP made r²SCAN+rVV10 single points on the same structures for 1099 steps of smaller fragments without spin. Its barriers differed from our DFT code's by a mean 0.004 eV (0.6% of their mean size), and by at most 0.03."], "outcome": "The top is a saddle that was converged on DFT's forces, with a negative curvature along its mode. DFT relaxations from its two sides gave the structures before and after it. Those could stop at 0.05 eV/Å, so either may be a shelf and no true minimum.", "top_above_the_reactants_eV": {"rev-vdW-DF2": 0.57, "r²SCAN+rVV10": 0.59, "optB88-vdW": 0.62, "RPBE": 0.75, "range": "0.18 eV, 28% of their mean size (0.05 eV without RPBE)"}, "top_above_the_free_molecule_eV": {"rev-vdW-DF2": 0.06, "r²SCAN+rVV10": -0.04, "optB88-vdW": 0.09, "RPBE": 0.55, "range": "0.59 eV, 319% of their mean size (0.13 eV without RPBE)", "signs": "differ"}, "reaction_energy_eV": {"rev-vdW-DF2": -0.77, "r²SCAN+rVV10": -0.9, "optB88-vdW": -0.77, "RPBE": -0.56, "range": "0.34 eV, 45% of their mean size (0.13 eV without RPBE)", "signs": "agree"}, "rates": {"about": "By transition-state theory, at kT/h over the highest in free energy of the top and the two sides, with no tunnelling, diffusion or count of equivalent paths. Where two fragments meet, a constant is per site, and is to be multiplied by both coverages. The adsorbate's atoms vibrate harmonically on a rigid slab, with imaginary modes and those under 50 cm⁻¹ raised to that, which understates the entropy of what is loosely bound.", "°C": [200, 300, 400], "forward": {"rev-vdW-DF2_zero_point_change_to_the_top_eV": -0.17, "rev-vdW-DF2_prefactor_over_the_top_at_300_°C_per_s": "4.1e+11", "log10_rate_constant_per_s": {"rev-vdW-DF2": [7.4, 8.1, 8.7], "r²SCAN+rVV10": [7.2, 7.9, 8.5], "optB88-vdW": [6.8, 7.7, 8.3], "RPBE": [5.5, 6.6, 7.3], "range": [1.9, 1.5, 1.4], "range_without_RPBE": [0.6, 0.4, 0.4]}}, "backward": {"rev-vdW-DF2_zero_point_change_to_the_top_eV": -0.06, "rev-vdW-DF2_prefactor_over_the_top_at_300_°C_per_s": "1.0e+13", "log10_rate_constant_per_s": {"rev-vdW-DF2": [-0.7, 1.8, 3.5], "r²SCAN+rVV10": [-2.3, 0.4, 2.4], "optB88-vdW": [-1.2, 1.3, 3.1], "RPBE": [-0.3, 2.1, 3.8], "range": [2.0, 1.7, 1.4], "range_without_RPBE": [1.6, 1.4, 1.1]}}, "from_the_gas": {"about": "Of an ideal gas that is trapped at every collision, and then either leaves or takes this step, on 15 sites a nm².", "collisions_per_site_and_s_at_10_Pa": [19000.0, 17000.0, 16000.0], "log10_chance_per_collision": {"rev-vdW-DF2": [-2.7, -2.7, -2.7], "r²SCAN+rVV10": [-1.6, -1.8, -1.9], "optB88-vdW": [-3.0, -3.0, -2.9], "RPBE": [-8.0, -7.0, -6.4], "range": [6.4, 5.2, 4.5], "range_without_RPBE": [1.4, 1.2, 1.0]}}}, "in_rev-vdW-DF2": {"apart": {"H2O*": "O to 1 Co", "H*": "H to 1 Co and 1 Si", "OH*": "O to 2 Si"}, "along_the_path": {"before": {"eV_against_the_top_on_the_structures_mesh": -0.34, "parting_O1–H2_Å": 0.99, "bonded": "O to 1 Si"}, "top": {"eV_against_the_top_on_the_structures_mesh": 0.0, "parting_O1–H2_Å": 1.26, "bonded": "O to 1 Si"}, "after": {"eV_against_the_top_on_the_structures_mesh": -1.38, "parting_O1–H2_Å": 2.98, "bonded": "O to 2 Si; H to 1 Co and 1 Si"}}, "at_the_top": {"bonds_to_the_slab_Å": {"O1–Si(s)": [1.88]}, "own_bonds_Å": {"O1–H3": 0.98}, "bader_charge_e": -0.41, "bader_charges_e": {"O1": -1.23, "H2": 0.25, "H3": 0.57}, "work_function_eV": {"clean": 5.09, "with_it": 4.72}, "largest_move_of_a_slab_atom_Å": 0.22, "wavenumbers_cm-1": "1239i 147 179 421 471 736 883 1171 3550", "structure_Å": "O1 0.00 0.00 1.51; H2 -0.08 1.19 1.10; H3 0.62 -0.02 2.28; Si(s) 0.81 -0.62 -0.07"}}, "notes": ["No barrier was sought between the gas and its adsorbed state."], "run_times": ["a search for a fragment's poses with the learned potential PET-MAD (93 atoms): 227 s on 16 vCPUs (AMD EPYC).", "a search for a step's saddles with the learned potential PET-MAD (93 atoms): 1,922 s on 16 vCPUs (AMD EPYC).", "rev-vdW-DF2 search for a saddle and its ends in our DFT code, with the learned potential PET-MAD choosing the steps (93 atoms): 1,270 s on 16 vCPUs (Intel Xeon).", "rev-vdW-DF2 relaxation of a slab in our DFT code (90 atoms): 25 s on 16 vCPUs (AMD EPYC).", "rev-vdW-DF2 single point on a slab in our DFT code, with a search for lower electronic states, 3 runs (90 to 93 atoms): 28 to 356 s each on 16 vCPUs (AMD EPYC).", "r²SCAN+rVV10 single point on a slab in our DFT code, with a search for lower electronic states, 2 runs (90 to 93 atoms): 220 to 234 s each on 16 vCPUs (Intel Xeon).", "optB88-vdW single point on a slab in our DFT code, with a search for lower electronic states, 2 runs (90 to 93 atoms): 46 to 87 s each on 16 vCPUs (AMD EPYC, Intel Xeon).", "RPBE single point on a slab in our DFT code, with a search for lower electronic states, 2 runs (90 to 93 atoms): 50 to 87 s each on 16 vCPUs (Intel Xeon).", "searches for saddles and their ends with a learned potential, and not DFT (93 atoms): 20 s on one shared H100.", "rev-vdW-DF2 force constants of an adsorbate by finite differences in our DFT code (93 atoms): 244 s on 16 vCPUs (AMD EPYC)."]}